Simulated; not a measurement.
{"formula": "Sc4CoPd2", "space_group": "R-3m", "property": "plasma frequency and Fermi velocity", "method": {"name": "r²SCAN", "program": "The DFT code and BoltzTraP2 26.3.1", "known_error": "In our tests on 28 metals, its plasma frequencies missed the measured ones by 13% in the median and were mostly too high, most of all in the magnets Fe and FeSn, at 1.7 and 2.6 times the measured."}, "notes": ["BoltzTraP2 interpolated the bands from 225 irreducible k-points. The sums over the Fermi surface are at 300 K, without spin–orbit coupling. The plasma frequency is Drude's, unscreened. All electrons are taken to have one mean free path λ, which isn't calculated. Correlations that make electrons heavier are left out.", "These are the figures of the magnetic order that is given, and can change much with that order.", "The remaining notes are on the crystal's structure and ground state.", "r²SCAN puts the magnetic metals Cr, Fe and Co too low in energy beside many of their compounds, so one that has been made can seem unstable, most of all where that element is among its competing phases.", "A non-collinear magnetic order, of which none was calculated, may be lower.", "r²SCAN can give a metal moments that are too large, or that the real one lacks, and can choose the wrong order."], "structure": {"cell": {"a": 4.555, "c": 22.385}, "sites": [["Sc", "6c", 0, 0, 0.1235], ["Sc", "6c", 0, 0, 0.3745], ["Co", "3a", 0, 0, 0], ["Pd", "6c", 0, 0, 0.2519]], "relaxed_in": "r²SCAN", "starting_structure": "a guess, made by putting other elements into a known structure and scaling its cell"}, "values": {"plasma_frequency_eV": 3.36, "rms_fermi_velocity_1e5_m_per_s": 4.14, "resistivity_times_mean_free_path_1e-16_ohm_m2": 18.7, "lowest_plasma_frequency_eV": 3.26, "highest_plasma_frequency_eV": 3.41, "resistivity_times_mean_free_path_along_best_axis_1e-16_ohm_m2": 18.0, "resistivity_times_mean_free_path_along_worst_axis_1e-16_ohm_m2": 20.2}, "ground_state": {"method": "r²SCAN", "program": "dft", "energy_above_hull_meV_per_atom": 91, "magnetic_order": "antiferromagnetic"}, "notes_on_the_results": {"notes": ["The plasma frequency is 3.41 eV in the ab plane and 3.26 along c, with a root mean square of 3.36. On their own k-mesh, these sums have 0.48 states per eV and atom at the Fermi level.", "The resistivity times λ is 18.0 × 10⁻¹⁶ Ω m² in the ab plane and 20.2 along c, with a harmonic mean of 18.7."]}, "run_times": {"this_property": ["r²SCAN single point with band energies, 3 runs (14 atoms, 432 k-points, spin-polarised): from 53 s (bands at 78 k-points) to 77 s (bands at 320 k-points) on 16 vCPUs (AMD EPYC), summing to 3.2 min.", "BoltzTraP2, band interpolation and Boltzmann transport, 2 runs (14 atoms, 14 bands): 3 s (78 irreducible k-points) and 5 s (225 irreducible k-points) on 4 vCPUs (Intel Xeon).", "Together these used 52 vCPU-minutes."]}}